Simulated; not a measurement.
{"formula": "C5H18N2O21Se6V3", "space_group": "P1", "property": "band gap and magnetic moments under pressure", "method": {"name": "r²SCAN+U+rVV10 (U = 1 eV on V), from cells of slightly less and more volume with the shape and atoms relaxed, at 0 K", "program": "dft", "known_error": "In our tests of r²SCAN on nine mostly stiff crystals without moments, the gap's dE/d ln V was on average 1.0 eV from the measured one and its dE/dP 7 meV per GPa, though a soft crystal's error per GPa can be many times that, and those tests say nothing of a magnet's slopes."}, "notes": ["The remaining notes are on the crystal's structure and ground state.", "r²SCAN+U+rVV10 can choose the wrong magnetic order, or give one to a crystal that really has none.", "A U can give moments to a compound with one d electron that really has none, as it does the metal SrVO₃, and VO₂, whose ions really pair."], "caution": "Some of these results are doubtful; see the notes after them.", "structure": {"cell": {"a": 7.931, "b": 8.846, "c": 9.074, "alpha": 94.06, "beta": 108.4, "gamma": 103}, "sites": [["N", "1a", -0.0011, 0.0005, 0.0004], ["N", "1a", 0.0796, 0.7396, 0.1537], ["H", "1a", 0.0261, 0.6494, 0.0586], ["H", "1a", 0.0476, 0.0921, 0.0933], ["H", "1a", 0.1051, 0.0651, 0.6062], ["H", "1a", 0.1004, 0.8523, 0.8793], ["H", "1a", 0.1181, 0.1423, 0.3866], ["H", "1a", 0.1338, 0.6924, 0.2528], ["H", "1a", 0.2597, 0.0334, 0.9787], ["H", "1a", 0.2935, 0.9464, 0.238], ["H", "1a", 0.3306, 0.8022, 0.1135], ["H", "1a", 0.5812, 0.8599, 0.0377], ["H", "1a", 0.6556, 1.0169, 0.9422], ["H", "1a", 0.7469, 0.0339, 0.1505], ["H", "1a", 0.7922, 0.7909, 0.9183], ["H", "1a", 0.8191, 0.7094, 0.1773], ["H", "1a", 0.9206, 0.6752, 0.5614], ["H", "1a", 0.8938, 0.5923, 0.7787], ["H", "1a", 0.9449, 0.045, 0.8993], ["H", "1a", 0.9803, 0.8893, 0.2756], ["V", "1a", 0.2678, 0.6151, 0.5808], ["V", "1a", 0.5027, 0.4321, 0.081], ["V", "1a", 0.7549, 0.1266, 0.5817], ["C", "1a", 0.1533, 0.936, 0.9877], ["C", "1a", 0.2296, 0.8611, 0.1304], ["C", "1a", 0.6983, 0.9534, 0.0401], ["C", "1a", 0.8468, 0.8788, 0.024], ["C", "1a", 0.9265, 0.8052, 0.1675], ["O", "1a", 0.026, 0.1542, 0.7069], ["O", "1a", 0.1065, 0.1985, 0.2951], ["O", "1a", 0.1474, 0.0147, 0.5242], ["O", "1a", 0.2156, 0.388, 0.6109], ["O", "1a", 0.2513, 0.5103, 0.346], ["O", "1a", 0.2605, 0.6955, 0.742], ["O", "1a", 0.3059, 0.3131, 0.1459], ["O", "1a", 0.3213, 0.8127, 0.4848], ["O", "1a", 0.3618, 0.2924, 0.8757], ["O", "1a", 0.471, 0.6005, 0.0516], ["O", "1a", 0.4831, 0.1129, 0.5266], ["O", "1a", 0.5395, 0.6283, 0.6372], ["O", "1a", 0.6546, 0.4629, 0.3052], ["O", "1a", 0.7034, 0.9276, 0.6745], ["O", "1a", 0.7199, 0.4092, 0.0313], ["O", "1a", 0.7571, 0.0519, 0.4161], ["O", "1a", 0.7731, 0.2283, 0.818], ["O", "1a", 0.8107, 0.3545, 0.5549], ["O", "1a", 0.8756, 0.7224, 0.6428], ["O", "1a", 0.9085, 0.5388, 0.8724], ["O", "1a", 0.9973, 0.5864, 0.4552], ["Se", "1a", 0.1659, 0.3434, 0.775], ["Se", "1a", 0.3195, 0.3458, 0.3382], ["Se", "1a", 0.3665, 0.9815, 0.6095], ["Se", "1a", 0.6574, 0.7564, 0.5526], ["Se", "1a", 0.6994, 0.3878, 0.8366], ["Se", "1a", 0.8486, 0.4018, 0.3867]], "relaxed_in": "r²SCAN+U+rVV10 (U = 1 eV on V)", "starting_structure": "a measured one from the Crystallography Open Database"}, "values": {"gap_slope_with_pressure_meV_per_GPa": -16.5, "gap_slope_with_log_volume_eV": 0.53, "least_direct_gap_slope_with_log_volume_eV": 0.56, "log_moment_slope_with_log_volume": 0.13, "hydrostatic_bulk_modulus_GPa": 32.0}, "ground_state": {"method": "r²SCAN+U+rVV10", "program": "dft", "energy_above_hull_meV_per_atom": 268, "band_gap_eV": 2.3, "magnetic_order": "ferromagnetic", "kind_of_order_is_decided_in_this_method": false}, "notes_on_the_results": {"notes": ["With 2% less and more volume (steps of 0.02 in ln V), and the shape and atoms relaxed, in the same magnetic order, the pressure changes by +0.68 and −0.60 GPa, which is a bulk modulus of 32.0 GPa. Each 1% of volume changes a by 0.37%, b by 0.31% and c by 0.38%, and the angles too.", "The r²SCAN+U+rVV10 gap changes by −11 meV when squeezed and by +10 meV when stretched, so dE/d ln V is 0.53 eV and dE/dP is −16.5 meV per GPa.", "The least direct gap changes by −11 meV when squeezed and by +11 meV when stretched, so its dE/d ln V is 0.56 eV and its dE/dP is −17.4 meV per GPa.", "The integral of the spin density's size, which is 0.07 μB per atom, changes by −0.25% when squeezed and by +0.25% when stretched, so d ln m/d ln V is 0.13. The net moment doesn't change.", "A slope of under 1 eV in the volume is within the method's error, so even its sign is unsure.", "The remaining notes are on the crystal's structure and ground state.", "The magnetic order is undecided, since the lowest states are too close to rank with confidence."]}, "run_times": {"this_property": ["r²SCAN+U+rVV10 relaxation in a fixed cell, 9 runs (55 atoms, 80 k-points, spin-polarised): from 5.7 min (2 steps) to 21 min (9 steps) on 16 vCPUs, summing to 2.0 h.", "r²SCAN+U+rVV10 single point with band energies, 3 runs (55 atoms, 80 k-points, spin-polarised): from 4.2 min to 5.7 min (both of those: bands at 66 k-points) on 16 vCPUs (Intel Xeon), summing to 15 min.", "Together these used 36 vCPU-hours."]}}